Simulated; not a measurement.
{"formula": "Mg2(BO3)F", "space_group": "Pnma", "property": "point defect", "of": {"defect": "O vacancy", "site": ["O", "4c", 0.0285, 0.25, 0.8571]}, "method": {"name": "DD-RSH-CAM supercell at one k-point, with the atoms held where r²SCAN left them after a search in PBEsol, and corrected for its size", "program": "VASP 6.6.1, with our DFT code for the band gap and the permittivities, and pydefect 0.10.1 for the correction", "known_error": "Seven anion vacancies' levels were 0.2 eV from measured ones on average."}, "notes": ["The remaining notes are on the crystal's structure and ground state.", "The gap in r²SCAN is typically 20 to 30% too narrow, by our tests."], "caution": "Some of these results are doubtful; see the notes after them.", "structure": {"cell": {"a": 9.328, "b": 3.091, "c": 9.41}, "sites": [["Mg", "4c", 0.1017, 0.25, 0.1813], ["Mg", "4c", 0.1345, 0.25, 0.57], ["B", "4c", 0.173, 0.25, 0.87], ["O", "4c", 0.0285, 0.25, 0.8571], ["O", "4c", 0.2387, 0.25, 0.0025], ["O", "4c", 0.2569, 0.25, 0.7483], ["F", "4c", 0.0081, 0.25, 0.39]], "relaxed_in": "r²SCAN", "starting_structure": "a measured one from the Crystallography Open Database"}, "values": {"host_band_gap_eV": 9.27, "stable_charges": [2, 1, 0, -2], "further_charges_may_be_stable": true, "transition_levels": [{"charges": "+2/+1", "above_valence_band_eV": 4.79, "below_conduction_band_eV": 4.48}, {"charges": "+1/0", "above_valence_band_eV": 5.31, "below_conduction_band_eV": 3.96}, {"charges": "0/-2", "above_valence_band_eV": 8.25, "below_conduction_band_eV": 1.03}]}, "ground_state": {"method": "r²SCAN", "program": "our DFT code", "energy_above_hull_meV_per_atom": 4, "magnetic_order": "none"}, "notes_on_the_results": {"notes": ["Charges from +2 to −2 were calculated, in a supercell of 112 atoms whose images lie 11.2 Å apart. There, at one mean-value k-point, away from Γ, VASP relaxed eleven defect structures with PBEsol, and then, with r²SCAN, the best at each charge that the defect held. A relaxation stops, often at its first step in the second functional, once it is predicted to gain under 4 meV more in the first or 8 meV in the second, and that gain is counted. One that runs out of steps may have up to 50 meV left. The size correction (after Kumagai and Oba) uses a static permittivity of 5.9 to 9.1 by axis. Of three sites it is on the one that is lowest at a charge of +2, by 0.05 and 0.47 eV in PBEsol. Its other charges were started only there, and on another site its levels may differ.", "VASP then ran DD-RSH-CAM on five of the defect's structures and on the perfect cell, with the atoms held. Those are the states that were stable in r²SCAN or might become so, and the hybrid hasn't tested any other charge. The valence-band top is the perfect cell's highest level, moved by r²SCAN's step from its k-point to the true top, and the gap of 9.3 eV is DD-RSH-CAM's by our DFT code. DD-RSH-CAM's share of exact exchange falls from 100% at short range to 39% at long range, which is the inverse of the crystal's electronic permittivity, and is half way between at 0.3 Å.", "As the Fermi level rises through the gap, the defect's charge goes from +2 to +1, then 0, then −2. (+2/+1) lies 4.79 eV above the valence-band top and 4.48 eV below the conduction-band bottom. (+1/0) lies 5.31 eV above the valence-band top and 3.96 eV below the conduction-band bottom. (0/−2) lies 8.25 eV above the valence-band top and 1.03 eV below the conduction-band bottom. It takes more than one electron at once, but there the charge −1 lies 0.02 eV higher, so near that a negative U isn't shown.", "Counting from the valence-band top, the study from r²SCAN's energies, in HSE06's gap of 6.5 eV, has (+2/+1) at 2.79 eV; (+1/0) at 3.40 eV; (0/−1) at 6.25 eV; (−1/−2) at 6.30 eV. That puts (+2/+1) 3.75 eV, (+1/0) 3.14 eV, (0/−1) 0.29 eV and (−1/−2) 0.24 eV below HSE06's conduction-band bottom.", "At a charge of +2, its nearest B (at first 1.35 Å away) moves about 0.6 Å outwards. At a charge of +1, with one unpaired electron and 52% of the atoms' spin on one B, its nearest B (at first 1.35 Å away) moves about 0.05 Å outwards. At a charge of 0, its nearest B (at first 1.35 Å away) moves about 0.2 Å inwards. At a charge of −2, its nearest B (at first 1.35 Å away) moves about 0.15 Å outwards.", "At a charge of 0, DD-RSH-CAM leaves a force of 0.9 eV/Å, net of any in the perfect cell, on an atom, so that state might gain up to some tenths of an eV by relaxing.", "The study in r²SCAN has these doubts, which the hybrid hasn't tested. With the Fermi level at the valence-band top, F on O's site and a distant vacancy of F together cost 0.6 eV less, so there this vacancy may turn into such a pair.", "In the study in r²SCAN, the last electron at a charge of −2 is bound hardly more deeply, if at all, than one that traps itself in the perfect crystal, which gains perhaps 0.83 eV with its self-interaction avoided. So it may belong or pass to the host, and that charge may not be stable. In our tests on nine oxides of Zn, Cd or main-group metals, DD-RSH-CAM's gap was always wider than the measured one, by 0.7 eV on average. So this gap may be too wide, and levels may lie nearer one edge or both than is given."]}, "run_times": {"this_property": ["Our DFT code, r²SCAN DFPT permittivity and Born charges with their ground state (28 atoms, 32 k-points, further k-points of its own for the field's response): 15 s on 16 vCPUs (AMD EPYC).", "Our DFT code, RPA@r²SCAN dielectric matrix at one q-point with its ground state (28 atoms, 3 k-points, 1,132 empty bands, 150 eV screening cutoff): 23 s on 16 vCPUs (AMD EPYC).", "Our DFT code, DD-RSH-CAM single point (28 atoms, 24 k-points): 58 s on 16 vCPUs (AMD EPYC).", "Our DFT code, DD-RSH-CAM's screened stand-in single point with band energies (28 atoms, 24 k-points, bands at 2 k-points): 1.7 min on 16 vCPUs (AMD EPYC).", "Our DFT code, r²SCAN single point (28 atoms, 32 k-points): 9 s on 4 vCPUs (AMD EPYC).", "Our DFT code, HSE06 single point with band energies (28 atoms, 24 k-points, bands at 2 k-points): 66 s on 16 vCPUs (AMD EPYC).", "Our DFT code, r²SCAN single point with band energies (28 atoms, 108 k-points, bands at 4 k-points): 21 s on 4 vCPUs (AMD EPYC).", "Our DFT code, r²SCAN DFPT Γ-point phonons, permittivity and Born charges with their ground state (28 atoms, 32 k-points, further k-points of its own for the field's response): 67 s on 16 vCPUs (AMD EPYC).", "pydefect, finite-size charge corrections, 18 runs: 2 to 3 s each on 4 vCPUs (AMD EPYC), summing to 45 s.", "Its runs, timed or not, include those on the perfect crystal, and the semilocal search for the defect's structures."]}}